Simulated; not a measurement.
{"formula": "Ca2MgSi2O7", "space_group": "P-42_1m", "property": "the elastic constants, and the bulk, shear and Young's moduli, in a hybrid", "method": {"name": "small strains in a hybrid, starting from the crystal as relaxed in r²SCANh", "program": "dft", "run_in": "r²SCANh", "as_run": ["The DFT code strained the relaxed crystal in r²SCANh. Its stresses are corrected for a coarse k-mesh by runs of r²SCAN."], "in_general": "The crystal is strained slightly along each independent direction, in the hybrid that relaxed it and its own magnetic order. Each cell's atoms are relaxed on a coarse k-mesh, and r²SCAN's change of stress on a fine one corrects for that, except in a magnetic or correlated insulator, or where a strain nearly closes r²SCAN's gap. The moduli are Hill's means at 0 K. The DFT code relaxes the crystal and each strained cell's atoms, and gives the stresses. Our own scripts combine them and fit the constants."}, "notes": ["The DFT code strained the relaxed crystal in r²SCANh. Its stresses are corrected for a coarse k-mesh by runs of r²SCAN."], "structure": {"cell": {"a": 7.807, "c": 4.976}, "sites": [["Ca", "4e", 0.1682, 0.6682, 0.4956], ["Mg", "2a", 0, 0, 0], ["Si", "4e", 0.3592, 0.8592, 0.0688], ["O", "2c", 0, 0.5, 0.8147], ["O", "4e", 0.3583, 0.8583, 0.7479], ["O", "8f", 0.0819, 0.1849, 0.7819]], "relaxed_in": "r²SCANh", "starting_structure": "a calculated one from the Materials Project"}, "values": {"bulk_modulus_in_GPa": 99, "shear_modulus_in_GPa": 41, "Young's_modulus_in_GPa": 109}, "notes_on_the_results": {"notes": ["Elastic constants in GPa (atoms relaxed under strains of about 1%, x along a and y in the plane of a and b): C₁₁ = 161, C₁₂ = 90.3, C₁₃ = 55.2, C₃₃ = 167, C₄₄ = 29.1, C₆₆ = 64.8.", "A polycrystal, by Hill's mean: bulk modulus 98.6 GPa, shear modulus 41.3 GPa, Young's modulus 109 GPa, Poisson's ratio 0.32.", "Held at r²SCANh's lattice and not its own, and with its atoms relaxed, r²SCAN gives a bulk modulus of 99.2 GPa and a shear modulus of 41.4 GPa."]}, "run_times": {"this_calculation": ["r²SCAN relaxation in a fixed cell for the elastic constants, 5 runs (24 atoms, 72 k-points): from 39 s (6 steps) to 94 s (8 steps) on 16 vCPUs, summing to 6.0 min.", "r²SCANh relaxation in a fixed cell for the elastic constants, 4 runs (24 atoms, 12 k-points): from 2.2 min (4 steps) to 2.8 min (5 steps) on 16 vCPUs (AMD EPYC), summing to 11 min.", "r²SCAN single point for the elastic constants, 8 runs (24 atoms): from 11 s (12 k-points) to 36 s (72 k-points) on 4 vCPUs (Intel Xeon), summing to 3.0 min.", "Together these used 4.6 vCPU-hours."]}}